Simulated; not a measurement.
{"formula": "Gd4B2N5", "space_group": "C2/m", "property": "relaxed structure and formation energy", "method": {"name": "r²SCAN", "program": "dft", "known_error": "On compounds other than oxides and halides in our tests, it missed measured formation enthalpies by 0.06 eV per atom and volumes by 1.6% on average. Its competing phases and elements may have used any of our builds. Put on one zero, their energies agreed within 0.13 meV per atom in nine of ten, but about one magnetic run in fifty ended in another state."}, "notes": ["A learned potential took the relaxation's first steps, and DFT finished it. No distortion of lower symmetry was looked for, except any that an order of spins or orbitals brings, so the crystal may be unstable against one.", "The hull is built from a list of measured and predicted phases of these elements, in the same method. Most of those were relaxed by a learned potential and then loosely by DFT, which in a few left the potential's cell as it was.", "The states at the Fermi level are averaged over about 0.1 eV.", "A label such as Gd1 counts that element's sites, in the structure's order.", "Our list of phases has no other structure of this formula, so none was compared.", "r²SCAN can choose the wrong magnetic order in a metal."], "caution": "Some of these results are doubtful; see the notes after them.", "structure": {"cell": {"a": 12.091, "b": 3.457, "c": 8.851, "beta": 129.88}, "sites": [["Gd", "4i", 0.0764, 0, 0.3444], ["Gd", "4i", 0.3144, 0, 0.8884], ["B", "4i", 0.4104, 0, 0.3892], ["N", "2a", 0, 0, 0], ["N", "4i", 0.2945, 0, 0.3996], ["N", "4i", 0.3807, 0, 0.1993]], "relaxed_in": "r²SCAN", "before_relaxation": {"source": "a calculated one, made by putting other elements into a structure from the Materials Project or the Crystallography Open Database and relaxing it with the learned potential PET-OMat", "space_group": "C2/m", "cell": {"a": 12.112, "b": 3.48, "c": 8.862, "beta": 129.99}, "sites": [["Gd", "4i", 0.0749, 0, 0.3432], ["Gd", "4i", 0.3142, 0, 0.887], ["B", "4i", 0.4101, 0, 0.3891], ["N", "2a", 0, 0, 0], ["N", "4i", 0.2946, 0, 0.4007], ["N", "4i", 0.3791, 0, 0.1981]]}}, "values": {"formation_energy_eV_per_atom": -1.6, "energy_above_hull_meV_per_atom": 0, "cohesive_energy_eV_per_atom": 6.37, "band_gap_eV": 0.0, "states_at_fermi_level_per_eV_per_atom": 0.08, "unenhanced_sommerfeld_coefficient_mJ_per_K2_per_mol_of_atoms": 0.2, "density_g_per_cm3": 8.43, "volume_Å3_per_atom": 12.9, "magnetic_order": "antiferromagnetic", "kind_of_order_is_decided_in_this_method": false, "net_moment_μB_per_formula_unit": 0.0, "dimensions_of_bonding": 3, "is_polar": false, "nearest_neighbours_Å": {"B–N": 1.46, "Gd–N": 2.32}, "neighbours": {"Gd1": "6 N at 2.35 to 2.56 Å, 4 B (2 at 2.84 and 2 at 2.86 Å) and 10 Gd at 3.46 to 3.75 Å", "Gd2": "7 N at 2.32 to 2.63 Å, 2 B at 2.80 Å and 11 Gd at 3.46 to 3.75 Å", "B": "2 N at 1.46 and 1.48 Å (122° apart) and 1 B at 1.76 Å", "N1": "6 Gd (4 at 2.48 and 2 at 2.56 Å)", "N2": "1 B at 1.46 Å and 5 Gd (1 at 2.35, 2 at 2.45 and 2 at 2.63 Å)", "N3": "1 B at 1.48 Å and 5 Gd (1 at 2.32, 2 at 2.52 and 2 at 2.61 Å)"}, "lowest_mixture_of_other_formulas": [{"formula": "Gd5B2N6", "space_group": "C2/m", "share_of_atoms": 0.854, "formation_energy_eV_per_atom": -1.628, "structure_is_by_analogy": true}, {"formula": "GdBN2", "space_group": "R-3c", "share_of_atoms": 0.121, "formation_energy_eV_per_atom": -1.588, "structure_is_from": "the Materials Project"}, {"formula": "GdB4", "space_group": "P4/mbm", "share_of_atoms": 0.025, "formation_energy_eV_per_atom": -0.646, "structure_is_from": "the Materials Project"}], "energy_above_that_mixture_meV_per_atom": -2}, "notes_on_the_results": {"notes": ["Through its 6 N, Gd1 shares edges with 10 Gd, and corners with 5 Gd (Gd–N–Gd 169 to 180°). Through its 7 N, Gd2 shares faces with 2 Gd, edges with 9 Gd, and corners with 6 Gd. That count leaves out B.", "The formation energy is relative to ferromagnetic hcp Gd, α-rhombohedral B and N₂ molecules.", "The relaxed crystal is itself among the listed phases, one built by analogy.", "The magnetic order is undecided, since the lowest states are too close to rank with confidence."]}, "run_times": {"relaxation_and_ground_state": ["r²SCAN single point (11 atoms, 81 k-points, spin-polarised): 19 s on 4 vCPUs (Intel Xeon).", "r²SCAN single point, 32 runs (spin-polarised): from 8 s (11 atoms, 240 k-points, light settings) to 54 s (11 atoms, 640 k-points) on 16 vCPUs, summing to 11 min.", "r²SCAN relaxation (11 atoms, 288 k-points, spin-polarised, 6 steps): 33 s on 16 vCPUs (Intel Xeon).", "r²SCAN single point with band energies (11 atoms, 640 k-points, bands at 404 k-points, spin-polarised): 57 s on 16 vCPUs (Intel Xeon).", "Together these used 3.3 vCPU-hours."]}}